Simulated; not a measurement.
{"formula": "Hf6Ru7Ga16", "space_group": "Fm-3m", "property": "plasma frequency and Fermi velocity", "method": {"name": "r²SCAN", "program": "The DFT code and BoltzTraP2 26.3.1", "known_error": "In our tests on 28 metals, its plasma frequencies missed the measured ones by 13% in the median and were mostly too high, most of all in the magnets Fe and FeSn, at 1.7 and 2.6 times the measured."}, "notes": ["BoltzTraP2 interpolated the bands from 752 irreducible k-points. The sums over the Fermi surface are at 300 K, without spin–orbit coupling. The plasma frequency is Drude's, unscreened. All electrons are taken to have one mean free path λ, which isn't calculated. Correlations that make electrons heavier are left out."], "structure": {"cell": {"a": 12.26}, "sites": [["Hf", "24e", 0.2852, 0, 0], ["Ru", "4a", 0, 0, 0], ["Ru", "24d", 0, 0.25, 0.25], ["Ga", "32f", 0.1235, 0.1235, 0.1235], ["Ga", "32f", 0.345, 0.345, 0.345]], "relaxed_in": "r²SCAN", "starting_structure": "a calculated one from the Open Quantum Materials Database"}, "values": {"plasma_frequency_eV": 2.45, "rms_fermi_velocity_1e5_m_per_s": 2.75, "resistivity_times_mean_free_path_1e-16_ohm_m2": 25.7}, "ground_state": {"method": "r²SCAN", "program": "dft", "energy_above_hull_meV_per_atom": 94, "magnetic_order": "none"}, "notes_on_the_results": {"notes": ["On their own k-mesh, these sums have 0.48 states per eV and atom at the Fermi level."]}, "run_times": {"this_property": ["r²SCAN single point with band energies, 11 runs (29 atoms, 5×5×5 k-mesh): from 14 s (bands at 16 k-points) to 2.6 min (bands at 752 k-points) on 16 vCPUs (AMD EPYC), summing to 16 min.", "BoltzTraP2, band interpolation and Boltzmann transport, 6 runs (29 atoms): from 3 s (14 bands, 56 irreducible k-points) to 25 s (15 bands, 752 irreducible k-points) on 4 vCPUs (AMD EPYC), summing to 53 s.", "Together these used 4.4 vCPU-hours."]}}